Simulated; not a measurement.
{"formula": "K3SbS4", "space_group": "Cmc2_1", "property": "dielectric response", "method": {"name": "r²SCAN perturbation theory for the field, and r²SCAN+rVV10 finite displacements for the vibrations, at 0 K", "program": "dft", "known_error": "In our tests against measurements, in r²SCAN, electronic permittivities of main-group and closed-shell compounds were typically 4% too high (65 crystals), and static ones under 20 were 4% off (85, mostly measured at room temperature)."}, "notes": ["The indices and the reflectance, at normal incidence, hold well below the gap and above the vibrations, and the polarisability is by Clausius and Mossotti's relation. A single permittivity is a mean over directions, and the single index and the reflectance follow from the mean electronic permittivity. The principal indices are listed lowest first, and the birefringence is their spread.", "Tensors have x along a and y in the plane of a and b, and a Born tensor is that of the atom at its site's listed position, with a row for each direction of the field. An element's sites are numbered in the structure's order.", "The listed frequencies are harmonic, at Γ and transverse, with each degenerate set given once. Stability away from Γ wasn't calculated.", "The static permittivity is for a cell that keeps its shape, so it leaves out any part from a piezoelectric strain.", "The values leave out spin–orbit coupling.", "The remaining notes are on the crystal's structure and ground state.", "The gap in r²SCAN+rVV10 is typically 20 to 30% too narrow, by our tests."], "caution": "Some of these results are doubtful; see the notes after them.", "values": {"static_permittivity": 6.93, "electronic_permittivity": 3.71, "ionic_permittivity": 3.22, "refractive_index": 1.93, "principal_refractive_indices": [1.916, 1.927, 1.934], "birefringence": 0.018, "reflectance_below_the_gap": 0.1, "electronic_polarisability_Å3_per_formula_unit": 25.7, "static_permittivity_tensor": [[7.45, 0, 0], [0, 6.47, 0], [0, 0, 6.86]], "electronic_permittivity_tensor": [[3.74, 0, 0], [0, 3.67, 0], [0, 0, 3.71]], "born_charges_e": [{"site": "K1", "mean": 1.18, "tensor": [[1.1, 0, 0], [0, 1.06, 0.09], [0, -0.06, 1.36]]}, {"site": "K2", "mean": 1.17, "tensor": [[1.19, -0.18, 0.05], [-0.15, 1.25, 0], [-0.08, 0.06, 1.08]]}, {"site": "Sb", "mean": 2.9, "tensor": [[2.94, 0, 0], [0, 2.86, 0], [0, 0.05, 2.91]]}, {"site": "S1", "mean": -1.66, "tensor": [[-1.41, 0, 0], [0, -2.13, -0.27], [0, -0.36, -1.44]]}, {"site": "S2", "mean": -1.63, "tensor": [[-1.34, 0, 0], [0, -1.7, 0.45], [0, 0.44, -1.86]]}, {"site": "S3", "mean": -1.57, "tensor": [[-1.83, -0.09, -0.36], [-0.07, -1.3, -0.06], [-0.34, -0.12, -1.58]]}], "infrared_active_frequencies_cm-1": [50, 54, 59, 64, 68, 86, 87, 89, 96, 117, 117, 134, 134, 140, 144, 148, 151, 152, 156, 160, 180, 181, 182, 198, 199, 199, 203, 204, 353, 354, 363, 365, 368, 371, 374], "permittivity_that_each_adds": [0.12, 0.04, 0.01, 0.09, 0.6, 0.01, 0.27, 0.22, 0.05, 0.02, 0.0, 0.03, 0.07, 0.03, 0.0, 0.0, 0.0, 0.01, 0.01, 0.01, 0.02, 0.02, 0.0, 0.44, 0.39, 0.4, 0.0, 0.0, 0.01, 0.01, 0.12, 0.12, 0.12, 0.01, 0.0], "other_optical_frequencies_cm-1": [24, 62, 88, 106, 135, 152, 156, 182, 200, 377], "highest_polar_longitudinal_frequency_cm-1": 388}, "structure": {"cell": {"a": 10.585, "b": 11.229, "c": 7.64}, "sites": [["K", "4a", 0, 0.2026, 0], ["K", "8b", 0.2235, 0.4698, 0.0091], ["Sb", "4a", 0, 0.2552, 0.5009], ["S", "4a", 0, 0.07, 0.356], ["S", "4a", 0, 0.4106, 0.294], ["S", "8b", 0.1808, 0.2707, 0.6776]], "relaxed_in": "r²SCAN+rVV10", "starting_structure": "a measured one from the Crystallography Open Database"}, "measured": ["The measured highest Raman-active phonon that isn't an LO mode is about 390 cm⁻¹, by Raman scattering, on a milled, partly amorphous powder (Nakao et al., Electrochemistry, 2025).", "A measured frequency includes anharmonicity, which a harmonic one leaves out, and a mode that the measurement doesn't see can lie higher."], "ground_state": {"method": "r²SCAN+rVV10", "program": "dft", "energy_above_hull_meV_per_atom": 0, "magnetic_order": "none"}, "notes_on_the_results": {"notes": ["Of the 3.22 that the ions add to the mean permittivity, 0.60 comes from the vibration at 68 cm⁻¹ (kinetic energy 82% K and 12% Sb), 0.44 from that at 198 cm⁻¹ (70% S and 21% K) and 0.40 from that at 199 cm⁻¹ (72% S and 21% K). The lowest vibration that adds 0.1 or more is at 50 cm⁻¹ (52% K, 27% S and 21% Sb), and adds 0.12. The polar vibrations' mean frequency, weighted by what each adds and taken over inverse squares, is 100 cm⁻¹.", "The lowest optical vibration's kinetic energy is 75% K and 21% S, and the highest one's 73% S and 27% Sb.", "The stiffness against its softest strain is too small, or too uncertain, to tell whether the structure is mechanically stable."]}, "run_times": {"this_property": ["r²SCAN+rVV10 finite-difference Γ-point phonons with their ground state (16 atoms, 32 k-points): 89 s on 16 vCPUs (AMD EPYC).", "r²SCAN DFPT permittivity and Born charges with their ground state (16 atoms, 32 k-points, further k-points of its own for the field's response): 96 s on 4 vCPUs (Intel Xeon Platinum 8488C).", "Together these used 30 vCPU-minutes."]}}